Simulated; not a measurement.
{"material": "Ta(110) on Al-ended AlB₂(0001) (aluminium diboride structure)", "family": "metal films on ceramics with which they would react", "design": {"metal": "Ta(110)", "substrate": "AlB2(0001):Al"}, "interface": "Ta(110) on Al-ended AlB₂(0001) (aluminium diboride structure)", "metal_structure": "bcc", "model": "A clean film on a clean face, at 0 K. It is strained to a common cell with at least six of its atoms to a layer, and never to a smaller one or a multiple of that, even where the two lattices match, so it usually meets the face at many different sites. The work of adhesion is the work to part them, or twice the metal's surface energy if that is less. The contact angle follows from it by the Young–Dupré equation.", "method": "r²SCAN+rVV10 with PAW at 450 eV, in the DFT code. The learned potential PET-MAD searched for the face's reconstruction and the film's placing, and DFT relaxed the lowest that it found, with the ceramic's lower half held and the film's outer layers rigid. There is no dipole correction. Each material's crystal and surface energy, and an insulator's band edges, were calculated once beforehand, and aren't among this design's timed runs.", "check_against_measurements": {"summary": "This method failed its check. On 45 pairs that would react, changes in the work of adhesion were 1.3 J/m² from those of liquid drops, mostly read at second hand, where 0.45 was allowed and predicting none gives 0.94. Under half of the large changes had the right sign. The drops' works were divided by 0.78, for temperature. A real drop lies on the products of its reaction, while this film lies on the unreacted crystal. The angle was not scored, and the height and any barrier are unchecked.", "properties": {}}, "warnings": ["This face's ending names its highest atoms, or an ionic crystal's highest cation, which needn't make up its whole outer plane."], "work_of_adhesion_J_per_m2": 4.23, "work_to_part_J_per_m2": 4.23, "work_to_part_before_sides_relax_J_per_m2": 4.48, "work_to_part_by_PET_MAD_J_per_m2": 4.47, "given_back_as_sides_relax_J_per_m2": {"film": 0.08, "ceramic": 0.17}, "contact_angle_degrees": 61, "metal_surface_energy_J_per_m2": 2.86, "ceramic_surface_energy_mean_of_both_faces_J_per_m2": 1.58, "first_layer_above_highest_ceramic_atom_angstrom": 2.12, "first_layer_to_nearest_ceramic_atom": {"Ta–B": {"least_angstrom": 4.02, "mean_angstrom": 4.23, "film_atoms": 10, "film_atoms_near_the_least": 9, "near_means_within_angstrom": 0.35}, "Ta–Al": {"least_angstrom": 2.71, "mean_angstrom": 2.75, "film_atoms": 10, "film_atoms_near_the_least": 10, "near_means_within_angstrom": 0.35}}, "in_the_top_angstrom_of_a_cell_of_the_bare_face": "1 Al", "area_angstrom2": 77.6, "film_principal_strains": [0.053, -0.0402], "angle_as_laid_between_film_shortest_in_plane_bond_and_face_shortest_repeat_degrees": 15.3, "k_mesh": [4, 3, 1], "crystals": ["AlB₂ is indexed in P6/mmm, with a = 2.994 Å, c = 3.259 Å, as DFT relaxed it. It started from the Materials Project's entry mp-944, which PET-MAD relaxed first."], "structure_relaxed_by_PET_MAD": {"cell_angstrom": [[-1.497, 7.777, 0.0], [-8.981, -5.185, 0.0], [0.0, 0.0, 28.589]], "elements": ["B", "B", "B", "B", "B", "B", "B", "B", "B", "B", "B", "B", "B", "B", "B", "B", "B", "B", "B", "B", "Al", "Al", "Al", "Al", "Al", "Al", "Al", "Al", "Al", "Al", "B", "B", "B", "B", "B", "B", "B", "B", "B", "B", "B", "B", "B", "B", "B", "B", "B", "B", "B", "B", "Al", "Al", "Al", "Al", "Al", "Al", "Al", "Al", "Al", "Al", "B", "B", "B", "B", "B", "B", "B", "B", "B", "B", "B", "B", "B", "B", "B", "B", "B", "B", "B", "B", "Al", "Al", "Al", "Al", "Al", "Al", "Al", "Al", "Al", "Al", "Ta", "Ta", "Ta", "Ta", "Ta", "Ta", "Ta", "Ta", "Ta", "Ta", "Ta", "Ta", "Ta", "Ta", "Ta", "Ta", "Ta", "Ta", "Ta", "Ta", "Ta", "Ta", "Ta", "Ta", "Ta", "Ta", "Ta", "Ta", "Ta", "Ta", "Ta", "Ta", "Ta", "Ta", "Ta", "Ta", "Ta", "Ta", "Ta", "Ta"], "positions_angstrom": [[-5.979, -1.732, 5.5], [-7.476, 0.861, 5.5], [-4.482, 6.046, 5.5], [-4.482, 0.861, 5.5], [-5.979, 3.454, 5.5], [-1.488, 0.861, 5.5], [-2.985, 3.454, 5.5], [-8.972, 3.454, 5.5], [-8.972, -1.732, 5.5], [-1.488, 6.046, 5.5], [-7.476, -0.868, 5.5], [-8.972, 1.725, 5.5], [-4.482, -0.868, 5.5], [-5.979, 1.725, 5.5], [-7.476, 4.317, 5.5], [-2.985, 1.725, 5.5], [-4.482, 4.317, 5.5], [-8.972, -3.46, 5.5], [-1.489, 4.317, 5.5], [-2.985, 6.91, 5.5], [-7.475, -2.595, 6.964], [-8.972, -0.002, 6.964], [-5.978, 5.183, 6.964], [-5.978, -0.002, 6.964], [-7.475, 2.59, 6.964], [-2.985, -0.002, 6.964], [-4.482, 2.59, 6.964], [-10.469, 2.59, 6.964], [-1.488, 2.59, 6.964], [-2.985, 5.183, 6.964], [-5.987, -1.728, 8.723], [-7.484, 0.864, 8.723], [-2.994, -1.728, 8.723], [-4.49, 0.864, 8.723], [-5.987, 3.457, 8.723], [-1.497, 0.864, 8.723], [-2.994, 3.457, 8.723], [-7.484, -4.321, 8.723], [-8.98, -1.728, 8.723], [-1.497, 6.049, 8.723], [-7.484, -0.864, 8.723], [-8.981, 1.728, 8.723], [-4.49, -0.864, 8.723], [-5.987, 1.728, 8.723], [-5.987, -3.457, 8.723], [-2.994, 1.728, 8.723], [-4.49, 4.321, 8.723], [-8.981, -3.457, 8.723], [-1.497, 4.321, 8.723], [-1.497, -0.864, 8.723], [-7.486, -2.599, 10.353], [-8.986, 0.014, 10.356], [-4.503, -2.611, 10.358], [-6.004, 0.0, 10.355], [-7.494, 2.586, 10.337], [-2.999, -0.007, 10.352], [-4.511, 2.583, 10.357], [-0.0, -0.002, 10.357], [-1.504, 2.588, 10.352], [-3.006, 5.182, 10.36], [-5.998, -1.744, 11.831], [-7.497, 0.86, 11.958], [-4.503, 6.046, 11.813], [-4.502, 0.839, 11.858], [-5.987, 3.435, 11.952], [-1.5, 0.865, 11.907], [-3.0, 3.437, 11.989], [-8.998, 3.454, 11.963], [-8.988, -1.724, 11.972], [-1.514, 6.034, 11.901], [-7.493, -0.87, 11.875], [-8.999, 1.727, 11.947], [-4.51, -0.888, 12.016], [-5.98, 1.713, 11.951], [-7.496, 4.306, 11.947], [-3.001, 1.705, 11.853], [-4.497, 4.319, 11.916], [-8.984, -3.454, 11.843], [-1.509, 4.307, 11.813], [-3.005, 6.907, 11.969], [-5.74, -2.227, 13.883], [-8.062, -0.28, 13.879], [-4.356, 6.181, 13.898], [-5.118, 0.567, 13.897], [-7.516, 2.608, 13.592], [-2.407, 1.399, 13.929], [-4.672, 3.377, 13.861], [-10.494, 1.704, 13.881], [0.351, 2.06, 13.899], [-1.823, 4.132, 13.898], [-8.712, 6.069, 16.052], [-5.852, 6.896, 16.07], [-2.987, 7.654, 16.047], [-9.097, 3.202, 15.98], [-6.28, 4.066, 16.006], [-3.426, 4.826, 16.04], [-9.583, 0.345, 16.034], [-6.768, 1.203, 16.008], [-5.441, 9.752, 16.06], [-11.558, 5.29, 16.074], [-9.907, 7.1, 18.399], [-7.071, 7.901, 18.389], [-4.212, 8.667, 18.39], [-10.332, 4.244, 18.385], [-7.499, 5.038, 18.377], [-4.666, 5.826, 18.388], [-10.802, 1.406, 18.38], [-7.963, 2.182, 18.37], [-5.128, 2.977, 18.385], [-2.275, 3.741, 18.403], [-8.716, 6.066, 20.759], [-5.872, 6.844, 20.759], [-3.029, 7.622, 20.759], [-9.165, 3.214, 20.759], [-6.321, 3.992, 20.759], [-3.478, 4.77, 20.759], [-9.614, 0.363, 20.759], [-6.77, 1.14, 20.759], [-5.423, 9.696, 20.759], [-11.56, 5.288, 20.759], [-9.914, 7.103, 23.089], [-7.07, 7.881, 23.089], [-4.226, 8.658, 23.089], [-10.363, 4.251, 23.089], [-7.519, 5.029, 23.089], [-4.675, 5.807, 23.089], [-10.812, 1.4, 23.089], [-7.968, 2.177, 23.089], [-5.124, 2.955, 23.089], [-2.28, 3.733, 23.089]]}, "structure_relaxed_by_DFT": {"cell_angstrom": [[-1.497, 7.777, 0.0], [-8.981, -5.185, 0.0], [0.0, 0.0, 28.589]], "elements": ["B", "B", "B", "B", "B", "B", "B", "B", "B", "B", "B", "B", "B", "B", "B", "B", "B", "B", "B", "B", "Al", "Al", "Al", "Al", "Al", "Al", "Al", "Al", "Al", "Al", "B", "B", "B", "B", "B", "B", "B", "B", "B", "B", "B", "B", "B", "B", "B", "B", "B", "B", "B", "B", "Al", "Al", "Al", "Al", "Al", "Al", "Al", "Al", "Al", "Al", "B", "B", "B", "B", "B", "B", "B", "B", "B", "B", "B", "B", "B", "B", "B", "B", "B", "B", "B", "B", "Al", "Al", "Al", "Al", "Al", "Al", "Al", "Al", "Al", "Al", "Ta", "Ta", "Ta", "Ta", "Ta", "Ta", "Ta", "Ta", "Ta", "Ta", "Ta", "Ta", "Ta", "Ta", "Ta", "Ta", "Ta", "Ta", "Ta", "Ta", "Ta", "Ta", "Ta", "Ta", "Ta", "Ta", "Ta", "Ta", "Ta", "Ta", "Ta", "Ta", "Ta", "Ta", "Ta", "Ta", "Ta", "Ta", "Ta", "Ta"], "positions_angstrom": [[-5.979, -1.732, 5.5], [-7.476, 0.861, 5.5], [-4.482, 6.046, 5.5], [-4.482, 0.861, 5.5], [-5.979, 3.454, 5.5], [-1.488, 0.861, 5.5], [-2.985, 3.454, 5.5], [-8.972, 3.454, 5.5], [-8.972, -1.732, 5.5], [-1.488, 6.046, 5.5], [-7.476, -0.868, 5.5], [-8.972, 1.725, 5.5], [-4.482, -0.868, 5.5], [-5.979, 1.725, 5.5], [-7.476, 4.317, 5.5], [-2.985, 1.725, 5.5], [-4.482, 4.317, 5.5], [-8.972, -3.46, 5.5], [-1.489, 4.317, 5.5], [-2.985, 6.91, 5.5], [-7.475, -2.595, 6.964], [-8.972, -0.002, 6.964], [-5.978, 5.183, 6.964], [-5.978, -0.002, 6.964], [-7.475, 2.59, 6.964], [-2.985, -0.002, 6.964], [-4.482, 2.59, 6.964], [-10.469, 2.59, 6.964], [-1.488, 2.59, 6.964], [-2.985, 5.183, 6.964], [-5.987, -1.728, 8.723], [-7.484, 0.864, 8.723], [-2.994, -1.728, 8.723], [-4.49, 0.864, 8.723], [-5.987, 3.457, 8.723], [-1.497, 0.864, 8.723], [-2.994, 3.457, 8.723], [-7.484, -4.321, 8.723], [-8.98, -1.728, 8.723], [-1.497, 6.049, 8.723], [-7.484, -0.864, 8.723], [-8.981, 1.728, 8.723], [-4.49, -0.864, 8.723], [-5.987, 1.728, 8.723], [-5.987, -3.457, 8.723], [-2.994, 1.728, 8.723], [-4.49, 4.321, 8.723], [-8.981, -3.457, 8.723], [-1.497, 4.321, 8.723], [-1.497, -0.864, 8.723], [-7.479, -2.593, 10.352], [-8.975, 0.018, 10.342], [-4.497, -2.596, 10.356], [-5.986, 0.009, 10.348], [-7.488, 2.598, 10.334], [-2.988, -0.0, 10.35], [-4.505, 2.594, 10.34], [0.016, 0.008, 10.354], [-1.493, 2.595, 10.341], [-2.997, 5.193, 10.345], [-5.985, -1.726, 11.823], [-7.484, 0.874, 11.94], [-4.485, 6.064, 11.805], [-4.493, 0.864, 11.828], [-5.967, 3.463, 11.948], [-1.501, 0.883, 11.879], [-2.984, 3.466, 11.908], [-8.984, 3.465, 11.978], [-8.978, -1.708, 11.915], [-1.497, 6.054, 11.868], [-7.489, -0.849, 11.854], [-8.979, 1.737, 11.924], [-4.494, -0.86, 11.974], [-5.97, 1.737, 11.927], [-7.484, 4.327, 11.932], [-2.982, 1.73, 11.844], [-4.484, 4.332, 11.853], [-8.977, -3.439, 11.836], [-1.498, 4.321, 11.791], [-2.985, 6.919, 11.936], [-5.709, -2.215, 13.883], [-8.068, -0.248, 13.873], [-4.285, 6.217, 13.896], [-5.118, 0.61, 13.863], [-7.458, 2.632, 13.613], [-2.343, 1.399, 13.924], [-4.539, 3.392, 13.819], [-10.403, 1.798, 13.837], [0.407, 2.141, 13.898], [-1.817, 4.178, 13.893], [-8.731, 6.039, 16.076], [-5.878, 6.864, 16.06], [-2.999, 7.626, 16.065], [-9.101, 3.18, 15.99], [-6.289, 4.005, 15.996], [-3.457, 4.786, 16.06], [-9.608, 0.344, 16.071], [-6.798, 1.155, 16.004], [-5.461, 9.719, 16.073], [-11.572, 5.28, 16.094], [-9.933, 7.068, 18.408], [-7.097, 7.857, 18.389], [-4.244, 8.631, 18.402], [-10.361, 4.213, 18.393], [-7.523, 4.998, 18.384], [-4.697, 5.791, 18.397], [-10.83, 1.378, 18.399], [-7.987, 2.151, 18.372], [-5.156, 2.94, 18.39], [-2.307, 3.705, 18.412], [-8.735, 6.038, 20.713], [-5.891, 6.816, 20.713], [-3.047, 7.594, 20.713], [-9.184, 3.186, 20.713], [-6.34, 3.964, 20.713], [-3.496, 4.742, 20.713], [-9.633, 0.335, 20.713], [-6.789, 1.112, 20.713], [-5.442, 9.668, 20.713], [-11.579, 5.26, 20.713], [-9.932, 7.075, 23.043], [-7.088, 7.853, 23.043], [-4.245, 8.63, 23.043], [-10.381, 4.223, 23.043], [-7.538, 5.001, 23.043], [-4.694, 5.779, 23.043], [-10.83, 1.372, 23.043], [-7.987, 2.149, 23.043], [-5.143, 2.927, 23.043], [-2.299, 3.705, 23.043]]}, "notes_on_the_results": {"warnings": ["The ceramic's top, from which the height is taken, is at its highest Al, and 0.24 Å above the bare face's. Of the atoms in its outer 1 Å, 9 of 10 Al have risen by 0.14 to 0.24 Å. The rest have kept their heights within 0.1 Å.", "Relaxed from where they part, the two sides would give 4.36 J/m². The work to part is less, since a side lies lower when it's relaxed as it was first made.", "The ceramic itself would cleave for less than the work of adhesion, at 3.16 J/m².", "By PET-MAD's energies of known phases, these two would react, by 0.73 eV an atom. This is their contact before any new phase has grown."]}, "run_times": ["search of a film's placings with PET-MAD (130 atoms): 181 s on 16 vCPUs (AMD EPYC).", "r²SCAN+rVV10 relaxation of a slab, 5 runs (40 to 130 atoms): 72 to 510 s each on 16 vCPUs (Intel Xeon)."]}